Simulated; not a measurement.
{"material": "Pm-3m YZn(111) on P-6m2 TaN(11-20)", "family": "joints between two conductors", "design": {"substrate": "TaN P-6m2", "film": "YZn", "fit": 1}, "method": "One abrupt interface between two stoichiometric slabs in vacuum, at 0 K, with the film strained to the substrate. Indices are on the axes of each space group's standard setting. Each crystal was relaxed beforehand in r²SCAN+rVV10 in VASP. The learned potential PET-MAD ranked its faces and endings, and with D3 chose the arrangement, and but for magnetic metals and some other magnets set the film's thinning and inner displacements and each slab's far face, which DFT holds as they are. r²SCAN+rVV10 in our DFT code (PAW, 480 eV, dipole correction) relaxed up to 6 Å on each side of the interface, and the same atoms of each slab alone, for up to three pairs of endings. The values are those of the pair with the highest work of separation less the cost of its two cuts, which is the potential's less what the bare slabs gain in DFT.", "check_against_measurements": {"summary": "The works were compared with published values for 30 pairs. The 6 pairs of solid elements, whose values rest on estimated surface energies, were 0.27 J/m² off (root mean square), but the 24 of a metal on a carbide, nitride or boride, mostly measured as liquid drops and then raised by 28% (the median by which the solid metals' calculated surface energies exceed their liquids' measured surface tensions), were 1.3 J/m² too high on average, and their differences hardly beat predicting none (1.15 against 1.26 J/m²). The work functions of 41 faces, nearly all of elements, were 0.31 eV off, and 0.11 eV too low on average. Works between other compounds, and the distance, are unchecked. About a fifth of the library was added after this comparison: most of its magnets, ordered alloys and semimetals, every crystal of over 24 atoms, and those with Pr, Nd or a noble gas.", "properties": {"work of separation": {"bar": "missed, with an error in a change of 1.18 J/m², against a bar of 0.45 and 1.44 for predicting no change", "least_change_taken_as_resolved": "1.45 J/m²"}, "contact potential": {"bar": "missed, with an error in a change of 0.41 eV, against a bar of 0.30 and 0.82 for predicting no change", "least_change_taken_as_resolved": "0.45 eV"}}}, "warnings": ["Nothing tests how far the two crystals would react in time, or whether this interface could be grown. Other faces, endings or oxygen contents can give very different values."], "caution": "Some of these results are doubtful; see the notes after them.", "substrate": {"formula": "TaN", "space_group": "P-6m2", "lattice_lengths_A": [2.931, 2.931, 2.881], "face": "(11-20)", "cells_in_the_ending": 1, "outer_planes_before_relaxing": "TaN, TaN at 1.5 Å, TaN at 2.9 Å", "on_the_relaxed_bare_face": "each element's outermost atom lies at a depth of 0.0 Å for Ta and 0.1 Å for N", "bare_work_function_eV": 4.7}, "film": {"formula": "YZn", "space_group": "Pm-3m", "lattice_lengths_A": [3.553, 3.553, 3.553], "face": "(111)", "cells_in_the_ending": 1, "outer_planes_before_relaxing": "Y, Zn at 1.0 Å, Y at 2.1 Å", "on_the_relaxed_bare_face": "each element's outermost atom lies at a depth of 0.0 Å for Y and 0.9 Å for Zn", "note": "The lattice lengths are the unstrained crystal's, and the bare levels the strained film's.", "bare_work_function_eV": 2.58}, "fit": "2 cells of YZn(111) on 3 of TaN(11-20), with [10-1] along [1-100], in 43.9 Å² and 72 atoms; the film is strained by +1.0% and −0.7% in the plane and +0.0% along its normal", "values": {"work_of_separation_J_per_m2": 3.58, "shortest_distance_across_A": 2.28, "contact_potential_eV": -2.12}, "standard_errors": {}, "definitions": {"work_of_separation_J_per_m2": "The energy to part the interface into two relaxed slabs, with the film still strained.", "shortest_distance_across_A": "The shortest distance between an atom of the substrate and one of the film.", "contact_potential_eV": "The film's work function less the substrate's, on the bare faces that join."}, "search": ["the learned potential PET-MAD, with D3's dispersion, relaxed 32 placings of 2 pairs of endings, and has a work of separation of 3.78 J/m² for this one", "TaN ends, before relaxing and in one cell of its face, in TaN, TaN at 1.5 Å, TaN at 2.9 Å", "YZn ends, before relaxing and in one cell of its face, in Y, Zn at 1.0 Å, Y at 2.1 Å"], "other_endings": ["in the same DFT with YZn ending in Zn, Y at 1.0 Å, Zn at 2.1 Å, which ranks 0.50 J/m² behind: contact potential −0.89 eV and work of separation 3.07 J/m², with a bare work function of 3.82 eV for YZn and Zn–N nearest across (its joined cell's furthest atom, of Zn, moved 1.02 Å)"], "bonding": "shortest distance across 2.28 Å (Y–N, the film's atom first); contacts within 1.17 times their covalent radii and 0.7 Å of both atoms' shortest: Y–N 9.1 per nm² at 2.28–2.68 Å, Zn–Ta 9.1 per nm² at 2.73–3.09 Å, Y–Ta 2.3 per nm² at 3.01 Å", "structure": {"cell_A": [[0.0, 5.076, 0.0], [-8.642, 0.0, 0.0], [0.0, 0.0, 35.84]], "symbols": "Ta N Ta N Ta N Ta N Ta N Ta N Ta N Ta N Ta N Ta N Ta N Ta N Ta N Ta N Ta N Ta N Ta N Ta N Ta N Ta N Ta N Ta N Ta N Ta N Zn Y Zn Y Zn Y Zn Y Zn Y Zn Y Zn Y Zn Y Zn Y Zn Y Zn Y Zn Y", "substrate_atoms": 48, "positions_from_the_learned_potential_A": [[-5.76, 2.41, 6.6], [-4.32, 0.94, 6.64], [-5.76, 0.01, 7.93], [-4.32, 3.38, 7.95], [-5.76, 2.54, 9.44], [-4.32, 0.84, 9.46], [-5.76, 0.0, 10.89], [-4.32, 3.39, 10.9], [-5.76, 2.54, 12.37], [-4.32, 0.86, 12.36], [-5.76, 5.07, 13.81], [-4.32, 3.39, 13.8], [-5.75, 2.54, 15.3], [-4.32, 0.82, 15.29], [-5.75, 5.02, 16.69], [-4.32, 3.43, 16.75], [-2.88, 2.41, 6.6], [-1.44, 0.94, 6.64], [-2.88, 0.01, 7.93], [-1.44, 3.38, 7.95], [-2.88, 2.54, 9.44], [-1.44, 0.84, 9.46], [-2.88, 0.0, 10.89], [-1.44, 3.39, 10.9], [-2.88, 2.54, 12.37], [-1.44, 0.85, 12.36], [-2.88, 5.07, 13.8], [-1.44, 3.38, 13.81], [-2.89, 2.54, 15.29], [-1.43, 0.82, 15.31], [-2.89, 5.02, 16.69], [-1.47, 3.45, 16.62], [-8.64, 2.41, 6.6], [-7.2, 0.94, 6.64], [-8.64, 0.01, 7.93], [-7.2, 3.38, 7.95], [-8.64, 2.54, 9.44], [-7.2, 0.84, 9.46], [-8.64, 0.0, 10.89], [-7.2, 3.39, 10.9], [-8.64, 2.54, 12.38], [-7.21, 0.85, 12.37], [-8.64, 5.07, 13.84], [-7.21, 3.38, 13.81], [-8.64, 2.53, 15.36], [-7.21, 0.82, 15.32], [-0.01, 4.97, 16.78], [-7.16, 3.44, 16.63], [-4.38, 5.02, 29.24], [-5.79, 2.48, 28.58], [-7.22, 5.01, 27.67], [-4.34, 5.01, 26.49], [-5.78, 2.48, 25.5], [-7.22, 5.02, 24.48], [-4.36, 5.02, 23.33], [-5.69, 2.48, 22.41], [-7.07, 5.03, 21.6], [-4.34, 5.01, 20.06], [-7.35, 5.05, 19.18], [-6.08, 2.43, 18.4], [-0.06, 2.48, 29.24], [-1.47, 5.01, 28.58], [-2.9, 2.48, 27.67], [-0.02, 2.48, 26.49], [-1.46, 5.02, 25.5], [-2.9, 2.48, 24.48], [-8.63, 2.48, 23.52], [-1.53, 5.03, 22.42], [-2.95, 2.48, 21.35], [-8.61, 2.5, 20.64], [-1.29, 5.04, 19.32], [-2.49, 2.42, 18.37]], "relaxed_positions_A": [[-5.76, 2.41, 6.6], [-4.32, 0.94, 6.64], [-5.76, 0.01, 7.93], [-4.32, 3.38, 7.95], [-5.76, 2.54, 9.44], [-4.32, 0.84, 9.46], [-5.76, 0.0, 10.89], [-4.32, 3.39, 10.9], [-5.76, 2.54, 12.37], [-4.32, 0.85, 12.36], [-5.76, 5.08, 13.82], [-4.32, 3.38, 13.82], [-5.76, 2.54, 15.32], [-4.32, 0.84, 15.29], [-5.75, 5.04, 16.71], [-4.32, 3.42, 16.77], [-2.88, 2.41, 6.6], [-1.44, 0.94, 6.64], [-2.88, 0.01, 7.93], [-1.44, 3.38, 7.95], [-2.88, 2.54, 9.44], [-1.44, 0.84, 9.46], [-2.88, 0.0, 10.89], [-1.44, 3.39, 10.9], [-2.88, 2.54, 12.37], [-1.44, 0.85, 12.36], [-2.88, 5.08, 13.82], [-1.44, 3.37, 13.83], [-2.88, 2.54, 15.31], [-1.43, 0.85, 15.3], [-2.89, 5.03, 16.71], [-1.47, 3.46, 16.62], [-8.64, 2.41, 6.6], [-7.2, 0.94, 6.64], [-8.64, 0.01, 7.93], [-7.2, 3.38, 7.95], [-8.64, 2.54, 9.44], [-7.2, 0.84, 9.46], [-8.64, 0.0, 10.89], [-7.2, 3.39, 10.9], [-8.64, 2.54, 12.38], [-7.21, 0.85, 12.36], [-8.64, 5.08, 13.84], [-7.21, 3.37, 13.83], [-8.64, 2.54, 15.36], [-7.21, 0.84, 15.31], [-0.0, 4.98, 16.79], [-7.16, 3.45, 16.63], [-4.36, 5.07, 29.26], [-5.77, 2.53, 28.6], [-7.2, 5.07, 27.69], [-4.32, 5.07, 26.51], [-5.76, 2.54, 25.52], [-7.2, 5.07, 24.5], [-4.34, 5.08, 23.35], [-5.69, 2.54, 22.46], [-7.07, 5.11, 21.62], [-4.32, 5.05, 20.21], [-7.36, 5.06, 19.2], [-6.09, 2.43, 18.41], [-0.04, 2.53, 29.26], [-1.45, 5.07, 28.6], [-2.88, 2.53, 27.69], [-0.0, 2.53, 26.51], [-1.44, 5.07, 25.52], [-2.88, 2.54, 24.5], [-8.6, 2.52, 23.55], [-1.51, 5.08, 22.46], [-2.93, 2.51, 21.4], [-8.61, 2.57, 20.64], [-1.27, 5.03, 19.34], [-2.44, 2.39, 18.39]], "largest_force_eV_per_A": 0.031}, "notes_on_the_results": {"warnings": ["The joined cell has rearranged, moving an atom of Zn in YZn by 3.0 Å, and another search could end elsewhere.", "The crystals have begun to react or mix, and the values include that. These atoms have lost at least half of their shortest bonds to their own crystal, and are bonded to the other: 1 Y of YZn (from Zn to N)."]}, "run_times": ["structure search with the learned potential PET-MAD and D3 (72 atoms): 153 s on 16 vCPUs (AMD EPYC).", "r²SCAN+rVV10 relaxation of a slab in our DFT code, 5 runs (24 to 72 atoms): 45 to 238 s each on 16 vCPUs (Intel Xeon).", "r²SCAN+rVV10 single point of a slab in our DFT code, 5 runs (24 to 72 atoms): 49 to 212 s each on 16 vCPUs (Intel Xeon)."]}